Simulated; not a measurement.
{"formula": "HfCu2Zn10", "space_group": "Fmmm", "property": "relaxed structure and formation energy", "method": {"name": "r²SCAN", "program": "dft", "known_error": "On alloys and other crystals with few anions or none in our tests, it missed measured formation enthalpies by 0.05 eV per atom and volumes by 1.5% on average. Its competing phases and elements may have used any of our builds. Put on one zero, their energies agreed within 0.13 meV per atom in nine of ten, but about one magnetic run in fifty ended in another state."}, "notes": ["A learned potential took the relaxation's first steps, and DFT finished it. No distortion of lower symmetry was looked for, except any that an order of spins or orbitals brings, so the crystal may be unstable against one.", "The values with spin–orbit coupling rest on a further run, with no atom moved. All the others leave it out.", "The hull is built from a list of measured and predicted phases of these elements, in the same method. Most of those were relaxed by a learned potential and then loosely by DFT, which in a few left the potential's cell as it was.", "In our tests the cohesive energies of 22 transition metals missed by 0.4 eV per atom on average, and a compound carries its elements' errors in proportion.", "The states at the Fermi level are averaged over about 0.1 eV.", "A label such as Zn1 counts that element's sites, in the structure's order.", "The formation energy is relative to hcp Hf, fcc Cu and hcp Zn.", "Our list of phases has no other structure of this formula, so none was compared."], "values": {"formation_energy_eV_per_atom": -0.144, "energy_above_hull_meV_per_atom": 6, "cohesive_energy_eV_per_atom": 2.36, "band_gap_eV": 0.0, "states_at_fermi_level_per_eV_per_atom": 0.23, "unenhanced_sommerfeld_coefficient_mJ_per_K2_per_mol_of_atoms": 0.54, "density_g_per_cm3": 8.73, "volume_Å3_per_atom": 14.03, "magnetic_order": "none", "formation_energy_with_spin_orbit_eV_per_atom": -0.143, "band_gap_with_spin_orbit_eV": 0.0, "states_at_fermi_level_with_spin_orbit_per_eV_per_atom": 0.23, "dimensions_of_bonding": 3, "is_polar": false, "nearest_neighbours_Å": {"Cu–Zn": 2.47, "Zn–Zn": 2.49, "Hf–Zn": 2.98}, "neighbours": {"Hf": "16 Zn (4 at 2.98, 8 at 3.08 and 4 at 3.28 Å) and 4 Cu at 3.27 Å", "Cu": "8 Zn (4 at 2.47 and 4 at 2.57 Å), 2 Cu at 2.49 Å and 2 Hf at 3.27 Å [icosahedron]", "Zn1": "10 Zn (2 at 2.49, 4 at 2.52 and 4 at 2.66 Å) and 2 Hf at 3.28 Å [icosahedron]", "Zn2": "2 Cu at 2.47 Å, 8 Zn at 2.52 to 2.86 Å and 2 Hf at 3.08 Å [distorted icosahedron]", "Zn3": "2 Cu at 2.57 Å, 11 Zn at 2.61 to 3.15 Å and 1 Hf at 2.98 Å"}, "lowest_mixture_of_other_formulas": [{"formula": "Hf5Zn39", "space_group": "C2/m", "share_of_atoms": 0.506, "formation_energy_eV_per_atom": -0.155, "structure_is_by_analogy": true}, {"formula": "Cu5Zn8", "space_group": "I-43m", "share_of_atoms": 0.4, "formation_energy_eV_per_atom": -0.126, "structure_is_from": "the Materials Project"}, {"formula": "Hf6Zn23", "space_group": "Fm-3m", "share_of_atoms": 0.094, "formation_energy_eV_per_atom": -0.219, "structure_is_from": "Alexandria"}], "energy_above_that_mixture_meV_per_atom": 6}, "structure": {"cell": {"a": 4.977, "b": 12.082, "c": 12.136}, "sites": [["Hf", "4a", 0, 0, 0], ["Cu", "8e", 0.25, 0.25, 0], ["Zn", "8d", 0.25, 0, 0.25], ["Zn", "16m", 0, 0.1081, 0.3954], ["Zn", "16m", 0, 0.1774, 0.1703]], "relaxed_in": "r²SCAN", "before_relaxation": {"source": "a calculated one from the Alexandria database", "space_group": "Fmmm", "cell": {"a": 5.08, "b": 12.21, "c": 12.317}, "sites": [["Hf", "4a", 0, 0, 0], ["Cu", "8e", 0.25, 0.25, 0], ["Zn", "8d", 0.25, 0, 0.25], ["Zn", "16m", 0, 0.1076, 0.3956], ["Zn", "16m", 0, 0.1769, 0.1701]]}}, "notes_on_the_results": {"notes": ["The relaxed crystal is itself among the listed phases, one from Alexandria.", "No lower state came from starting with parallel or opposed spins."]}, "run_times": {"relaxation_and_ground_state": ["The learned potential PET-MAD, first guess at the structure, which DFT may not use (13 atoms): 12 s on 4 vCPUs (AMD EPYC).", "r²SCAN single point, 6 runs (13 atoms): from 14 s (160 k-points, light settings) to 23 s (160 k-points, spin-polarised, light settings) on 4 vCPUs (AMD EPYC), summing to 1.8 min.", "r²SCAN single point, 5 runs: from 13 s (13 atoms, 500 k-points) to 31 s (26 atoms, 96 k-points, spin-polarised, light settings) on 16 vCPUs (AMD EPYC), summing to 94 s.", "r²SCAN relaxation, 2 runs (13 atoms, 5 steps): 13 s (256 k-points) and 21 s (500 k-points) on 16 vCPUs (AMD EPYC).", "r²SCAN single point with band energies (13 atoms, 256 k-points, bands at 224 k-points): 19 s on 16 vCPUs (AMD EPYC).", "r²SCAN single point with density of states (13 atoms, 162 k-points, 1,296-point k-mesh for the density of states): 14 s on 16 vCPUs (AMD EPYC).", "r²SCAN+SOC single point with density of states (13 atoms, 162 k-points, 1,296-point k-mesh for the density of states): 65 s on 16 vCPUs (AMD EPYC).", "Together these used 68 vCPU-minutes."]}}